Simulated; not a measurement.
{"formula": "Ta3N5", "space_group": "Cmcm", "property": "point defect", "of": {"defect": "Ta vacancy", "site": ["Ta", "4c", 0, 0.1968, 0.25]}, "method": {"name": "HSE06 supercell at one k-point, with the atoms relaxed from where r²SCAN left them after a search in PBEsol, and corrected for its size, with r²SCAN's changes of energy in a larger supercell of 160 atoms", "program": "VASP 6.6.1, with our DFT code for the band gap and the permittivities, and pydefect 0.10.1 for the correction", "known_error": "This sort of defect wasn't checked systematically, but donors' levels deeper than 0.1 eV were 0.3 eV from measured ones on average, and anion vacancies' 0.5 eV; those tests had no larger supercell and no relaxation in the hybrid."}, "notes": ["Only the nearest neighbours are listed, so longer bonds may be left out. An element's sites are numbered in the order in which the structure lists them.", "The remaining notes are on the crystal's structure and ground state.", "The gap in r²SCAN is typically 20 to 30% too narrow, by our tests."], "caution": "Some of these results are doubtful; see the notes after them.", "values": {"host_band_gap_eV": 2.24, "stable_charges": null, "transition_levels": [{"charges": "+1/-5", "above_valence_band_eV": null, "below_conduction_band_eV": null}]}, "structure": {"cell": {"a": 3.873, "b": 10.26, "c": 10.296}, "sites": [["Ta", "4c", 0, 0.1968, 0.25], ["Ta", "8f", 0, 0.1334, 0.56], ["N", "4c", 0, 0.7631, 0.25], ["N", "8f", 0, 0.047, 0.1188], ["N", "8f", 0, 0.3079, 0.0741]], "relaxed_in": "r²SCAN", "starting_structure": "a measured one from the Crystallography Open Database"}, "ground_state": {"method": "r²SCAN", "program": "our DFT code", "energy_above_hull_meV_per_atom": 0, "magnetic_order": "none"}, "notes_on_the_results": {"notes": ["Charges from +1 to −5 were calculated, in a supercell of 80 atoms whose images lie 10.3 Å apart. There, at one mean-value k-point, away from Γ, VASP relaxed 119 defect structures with PBEsol, and then, with r²SCAN, the best at each charge that the defect held. A relaxation stops, often at its first step in the second functional, once it is predicted to gain under 4 meV more in the first or 8 meV in the second, and that gain is counted. One that runs out of steps may have up to 50 meV left. The size correction (after Kumagai and Oba) uses a static permittivity of 33 to 56 by axis. Each of two sites of Ta had its own search through the charges. The numbers here are for the site Ta1, on which the defect costs least in r²SCAN, to within 0.1 eV, in mid-gap.", "VASP then relaxed the perfect cell and eight of the defect's structures in HSE06, on the same lattice. The perfect cell's atoms moved by up to 0.01 Å, which gained 0.02 eV, and the defect's structures were given the same moves beforehand. The valence-band top is the perfect cell's highest level, moved by r²SCAN's step from its k-point to the true top, and the gap of 2.2 eV is HSE06's by our DFT code. These values leave out spin–orbit coupling, which hardly changes the ground state's gap.", "With r²SCAN, VASP also relaxed the states that are stable or nearly so in a larger supercell, of 160 atoms whose images lie 12.9 Å apart, and corrected them likewise. That changed their energies by −0.35 eV at +1, −0.32 eV at 0, −0.28 eV at −1, +0.16 eV at −2, −0.02 eV at −3, +0.19 eV at −4 and +0.20 eV at −5. HSE06 wasn't run in that cell, and its energies at those charges are given the same changes. A still larger cell might move a level by up to as much again, either way.", "As the Fermi level rises through the gap, the defect's charge seems to go from +1 to −5. (+1/−5) isn't settled: at a charge of 0, the study in r²SCAN, with self-interaction taken out, traps its electron, and the hybrid binds it less than that study does, and by under 0.6 eV if at all, starting from a structure from that study. Whatever that state's energy, the charges +1 and −1 cross 1.90 eV above the valence-band top and 0.34 eV below the conduction-band bottom, so the donor level is at least that deep. The charge of −5 may not be stable at all, since the state at a charge of 0 may lie lower.", "Counting from the valence-band top, the study from r²SCAN's energies, in the same gap, has (+1/0) at 1.39 eV; (0/−5) at 1.58 eV. That study's energy at a charge of 0 isn't plain r²SCAN's, whose self-interaction tends to spread a carrier. The trapped electron's energy is taken from its orbital, as calculated in the same structure without that carrier.", "At a charge of −5, its 6 nearest N (at first 2.05 to 2.13 Å away) move about 0.2 Å outwards. At a charge of +1, its 6 nearest N (at first 2.05 to 2.13 Å away) move by up to 0.2 Å outwards and 0.5 Å inwards, and two N have formed a bond of 1.11 Å.", "At a charge of −3 it can rearrange, but the best such structure that was found misses being stable by 0.30 eV where it comes nearest: one N atom nearby moves 1.5 Å, and then has 1 N at 1.35 Å.", "The defect's own relaxation in HSE06 gained 0.06 eV at +1, 0.10 eV at −1, 0.10 eV at −2, 0.04 eV at −3, 0.08 eV at −4 and 0.02 eV at −5. With self-interaction taken out, the study in r²SCAN traps an electron 0.85 eV from the conduction-band bottom, at a charge of 0. Methods can differ by half an eV or more on such a carrier, even on one structure.", "At a charge of −3 or above, the vacancy's holes can bond the anions around it in many ways. So further starting structures brought those anions together, or moved one towards the empty site. The most promising new structures, if any, were also relaxed in r²SCAN, and count where it finds them clearly lower. A still lower one isn't ruled out. At a charge of −5 the correction for the cell's size is 1.8 eV. It takes the charge as a point, and hasn't been tested here at so high a charge, so what rests on that state is less sure than usual.", "The levels on the other site are only for information, and are from r²SCAN's energies in the first supercell, counted from HSE06's valence-band top. On Ta2 it costs 0.03 eV more in mid-gap, and has (+3/+1) at 0.99 eV; (+1/−5) at 1.51 eV.", "These further numbers aren't settled. A state at a charge of 0 isn't counted, since a carrier is bound less than in r²SCAN with its self-interaction taken out. If it is counted, then by HSE06's own states, at +1, 0, −1, −2, −3, −4 and −5, (+1/−5) lies 0.58 eV below the conduction-band bottom, and the metastable (+1/0) lies 0.45 eV below the conduction-band bottom."]}, "run_times": {"this_property": ["Our DFT code, r²SCAN single point (16 atoms, 48 k-points): 7 s on 4 vCPUs (AMD EPYC).", "Our DFT code, HSE06 single point with band energies (16 atoms, 81 k-points, bands at 10 k-points): 2.4 min on 16 vCPUs (AMD EPYC).", "Our DFT code, r²SCAN single point with band energies (16 atoms, 96 k-points, bands at 4 k-points): 10 s on 4 vCPUs (AMD EPYC).", "Our DFT code, r²SCAN DFPT Γ-point phonons, permittivity and Born charges with their ground state (16 atoms, 80 k-points, further k-points of its own for the field's response): 58 s on 16 vCPUs (Intel Xeon).", "pydefect, finite-size charge corrections, 152 runs: 2 to 5 s each on 4 vCPUs, summing to 6.0 min.", "Its runs, timed or not, include those on the perfect crystal, and the semilocal search for the defect's structures."]}}